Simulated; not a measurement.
{"formula": "AuVS2", "space_group": "P6_3/mmc", "property": "band gap", "method": {"name": "HSE06, without phonons or spin–orbit coupling", "program": "The DFT code for HSE06 without symmetry, with its own PAW data, and the DFT code for the rest", "known_error": "In our tests on 44 magnetic insulators of 3d metals, HSE06 missed the measured gap, mostly an edge of absorption, by 0.7 eV on average, and was usually too wide."}, "notes": ["Whether the gap is direct is judged in the zone of the magnetic cell, which is twice as large as the crystal's primitive cell and folds its bands.", "HSE06 can open a false gap in a magnetic chalcogenide, pnictide or intermetallic compound of V, Cr, Fe, Co or Ni that is really a metal, or make a real gap far too wide: in one of our tests three times the measured one.", "HSE06 with spin–orbit coupling isn't set up here for magnets.", "Spin–orbit coupling, which is left out, may change this gap.", "The remaining notes are on the crystal's structure and ground state.", "The ground state's two gaps alone don't show whether spin–orbit coupling has inverted the bands.", "r²SCAN can choose the wrong magnetic order, or give one to a crystal that really has none."], "caution": "The crystal's structure or ground state is in some doubt; see the notes after the results.", "structure": {"cell": {"a": 3.252, "c": 14.995}, "sites": [["Au", "2a", 0, 0, 0], ["V", "2c", "1/3", "2/3", 0.25], ["S", "4e", 0, 0, 0.1552]], "relaxed_in": "r²SCAN", "starting_structure": "a calculated one from the Alexandria database"}, "values": {"band_gap_eV": 0.51, "gap_type": "direct", "least_direct_gap_eV": 0.51, "band_gap_with_spin_orbit_eV": null, "sizes_of_the_largest_moments_within_atomic_spheres_μB": {"V": 1.32}}, "ground_state": {"method": "r²SCAN", "program": "dft", "energy_above_hull_meV_per_atom": 0, "band_gap_eV": 0.19, "band_gap_with_spin_orbit_eV": 0.18, "magnetic_order": "antiferromagnetic"}, "notes_on_the_results": {"notes": ["HSE06 was run without symmetry, from five starts, in each of which it was first converged with the atoms moved at random by about 0.03 Å in each coordinate.", "Only one of them reached the state that is given.", "That state lies 4.2 meV per atom below the one that HSE06 reaches from the usual start, with symmetry, on the same structure.", "Another start ended 1.1 meV per atom above the given state, with a gap on the k-mesh that is 0.07 eV narrower.", "Further starts, or a larger cell, might reach a lower state.", "The structure wasn't relaxed in HSE06's state, and any distortion would change the gap.", "If that state has less symmetry than the structure, an edge may lie at only some of the k-points that the structure makes equivalent.", "The remaining notes are on the crystal's structure and ground state.", "In its magnetic order, a distortion strains the crystal by up to 0.4% and shifts atoms by up to 0.02 Å, which is averaged out in the structure that is given.", "A first run with spin–orbit coupling lost most or all of the spin moments, or their order. So the values with the coupling are from a repeat from larger moments, which ended with a free energy 7.0 meV per atom lower.", "Calculated moments can open a gap as narrow as this crystal's in one that is really a metal, as r²SCAN's do in TaSe₂, though a real gap may also be wider."]}, "run_times": {"this_property": ["HSE06 single point with band energies, 3 runs (16 atoms, 30 k-points, spin-polarised): from 49 s to 52 s (both of those: bands at 4 k-points) on 16 vCPUs (AMD EPYC), summing to 2.5 min.", "PBEsol+U single point, 4 runs (16 atoms, 15 k-points, spin-polarised): 15 to 38 s each on 4 vCPUs (AMD EPYC), summing to 96 s.", "PBEsol+U search for the lowest filling of the orbitals (16 atoms, 15 k-points, spin-polarised, light settings): 1.9 min on 4 vCPUs (AMD EPYC).", "PBEsol+U single point (16 atoms, 15 k-points, spin-polarised): 12 s on 4 vCPUs (AMD EPYC).", "HSE06 single point (16 atoms, 30 k-points, spin-polarised): 3.7 min on 16 vCPUs (AMD EPYC).", "HSE06 single point with band energies (16 atoms, 30 k-points, spin-polarised, from the usual start, bands at 21 k-points): 2.0 min on 16 vCPUs (Intel Xeon).", "HSE06 search for a lower state (16 atoms, 30 k-points, spin-polarised, without symmetry, with all 5 starts and their SCFs on moved atoms, bands at 29 k-points): 52 min on 16 vCPUs (Intel Xeon).", "Together these used 16 vCPU-hours."]}}